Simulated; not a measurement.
{"property": "migration barrier of a dopant or an impurity", "host": "Sc2O3", "host_structure": "bixbyite", "guest": "Hf", "defect": "interstitial Hf", "charge": 2, "unpaired_electrons": 2, "choice_of_charge": "A rough first look in r²SCAN tried the charges +4, +3 and +2. This one was taken as the lowest of those over part of the gap. It needn't be the stable one at a given Fermi level.", "definition": "The highest point of the lowest path that was found on which the guest can travel without end in at least one direction, counted from the defect's lowest form (a form is a relaxed local minimum), at a fixed charge and spin. As for diffusion in equilibrium, the path needn't pass through that form, though a guest that starts there has to get out of it first. The guest may take a host atom's site while that atom stays beside it (within 3.3 Å for the lowest form, unless the path has a lower one, and about 4.7 Å on the way, or 0.3 Å more in the larger cell). It leaves out the energy to form the defect, and any trapping at others.", "method": "Plane-wave PAW DFT in our DFT code, on the host's r²SCAN lattice, with the supercell fixed and all atoms free. Forms were relaxed from many starts and joined by climbing-image elastic bands, in r²SCAN at 420 eV, in 80 sites with one mean-value k-point. The search then went on from its low forms and hops in 320 sites with the Γ point. In all it took 408 relaxations and 251 bands in r²SCAN. r²SCAN's barrier is from single points on the deciding structures, at 520 eV with one mean-value k-point. HSE06's adds to each of those the change from r²SCAN to HSE06 in the 80-site cell, where both relaxed the forms and the bands. HSE06 had no search of its own. The number of unpaired electrons was held, and a path on which it changes could be lower. A charged cell has a uniform background, and no correction, which would nearly cancel in a barrier. There is no zero-point, thermal, spin–orbit or added dispersion term.", "known_errors": "Against measured barriers of interstitials, r²SCAN missed 13 in covalent semiconductors, mostly silicon, by 0.11 eV on average (at worst 0.75 too low); 5 of H, Li and He in TiO₂, SnO₂ and In₂O₃ by 0.42 eV on average (at worst 1.15 too low); and 10 loosely measured ones, most in nitrides, by 0.43 eV on average (at worst 1.15 too low). HSE06 did about as well. None was of a halogen or in HfO₂, ZrO₂ or Al₂O₃, and a measured barrier can include trapping or be along a harder direction. The search can miss a lower form or path. A second one, with other random starts and twice the effort, moved 3 of 97 barriers by over 0.1 eV. VASP, on the same structures, came within 0.02 eV of 18 r²SCAN barriers of closed-shell defects in hosts with a gap, on average, and 0.11 at worst.", "migration_barrier_eV": {"r2SCAN": 2.31, "HSE06": 2.24}, "r2SCAN_barrier_is_for_travel": "in all three dimensions", "directions": {"about": "These are r²SCAN's as relaxed, and those by extent count from form A. Directions and planes are in the conventional cell, and stand for their equivalents, which together may span more dimensions than one path does. All but the lowest had a lighter search, and so are upper bounds.", "r2SCAN_barriers_by_extent_of_travel_eV": {"in all three dimensions": 2.31}, "if_it_never_rests_on_a_host_site": {"r2SCAN_barrier_eV": 1.9, "from_a_form_whose_r2SCAN_energy_is_eV": 0.87, "which_is": "Hf between the sites. Nearest to the guest are 6 O at 2.07 to 2.23 Å."}}, "path": {"about": "Structures and energies here are r²SCAN's as relaxed, before the final single points, and energies count from form A. A letter stands for all of a form's copies by symmetry, and a hop may be taken either way. Up to five of the lowest forms are listed, with those on the path. Other atoms than those named may lie well off their sites.", "forms": {"A": {"r2SCAN_energy_eV": 0.0, "is": "Hf on a site of Sc, with a displaced Sc atom 3.8 Å from it. Nearest to the guest are 6 O at 2.05 to 2.14 Å."}, "B": {"r2SCAN_energy_eV": 0.03, "is": "Hf on a site of Sc, with a displaced Sc atom 4.0 Å from it. Nearest to the guest are 6 O at 2.04 to 2.18 Å."}, "C": {"r2SCAN_energy_eV": 0.33, "is": "Hf on a site of Sc, with a displaced Sc atom 2.7 Å from it. Nearest to the guest are 6 O at 2.02 to 2.23 Å."}, "D": {"r2SCAN_energy_eV": 0.41, "is": "Hf on a site of Sc, with a displaced Sc atom 2.7 Å from it. Nearest to the guest are 6 O at 2.04 to 2.20 Å."}, "E": {"r2SCAN_energy_eV": 0.43, "is": "Hf 0.5 Å from a site of Sc, with a displaced Sc atom 2.6 Å from it. Nearest to the guest are 3 O at 2.02 Å and 3 O at 2.30 to 2.34 Å."}, "F": {"r2SCAN_energy_eV": 0.87, "is": "Hf between the sites. Nearest to the guest are 6 O at 2.07 to 2.23 Å."}, "G": {"r2SCAN_energy_eV": 1.16, "is": "Hf between the sites. Nearest to the guest are 6 O at 2.14 Å."}, "H": {"r2SCAN_energy_eV": 1.93, "is": "Hf 0.5 Å from a site of Sc, with a displaced Sc atom 2.5 Å from it. Nearest to the guest are 3 O at 1.97 to 2.11 Å and 1 O at 2.38 Å."}}, "hops": [{"hop": 1, "between": ["B", "C"], "largest_moves": "Sc by 2.2 Å", "r2SCAN_energies_along_it_eV": [0.03, 0.53, 1.09, 1.8, 1.29, 0.66, 0.33]}, {"hop": 2, "between": ["A", "B"], "largest_moves": "Sc by 2.4 Å and Sc by 2.3 Å", "r2SCAN_energies_along_it_eV": [0.0, 0.38, 0.94, 1.4, 1.69, 1.1, 0.55, 0.03]}, {"hop": 3, "between": ["H", "A"], "largest_moves": "Sc by 2.1 Å and Hf by 0.5 Å", "r2SCAN_energies_along_it_eV": [1.93, 1.59, 1.76, 2.02, 1.48, 0.45, 0.0]}, {"hop": 4, "between": ["F", "H"], "largest_moves": "Sc by 1.9 Å and Hf by 1.9 Å", "r2SCAN_energies_along_it_eV": [0.87, 1.24, 2.06, 2.09, 2.19, 2.31, 2.07, 1.93], "is_the_highest": true, "its_moments_or_occupations_change_on_the_way": true}], "a_sequence_of_hops_that_repeats": [1, 2, 3, 4, 4, 3, 2, 1], "at_the_highest_saddle": "Nearest to the guest are 3 O at 1.91 to 2.03 Å.", "in_HSE06": "Its value is from another path than this one, which comes close in r²SCAN."}, "other_spins_with_energies_over_this_lowest_form": [{"unpaired_electrons": 0, "is_a_closed_shell": true, "lowest_form_eV": {"r2SCAN": 0.15, "HSE06": 0.11}, "top_of_its_path_eV": {"r2SCAN": 2.25, "HSE06": 2.18}}], "r2SCAN_as_relaxed_by_sites_in_the_supercell_eV": {"80": 2.34, "320": 2.31, "80, for the larger cell's form and saddle": 2.34}, "structures": {"about": "The cells are the host's r²SCAN ones. The atoms are those within 4.5 Å of the guest, in Å from it, as r²SCAN relaxed them. The saddle needn't lie beside the lowest form.", "space_group": "Ia-3 (206)", "conventional_cell_ang": [[9.835, 0.0, 0.0], [0.0, 9.835, 0.0], [0.0, 0.0, 9.835]], "supercell_ang": [[-9.835, 9.835, 9.835], [9.835, -9.835, 9.835], [9.835, 9.835, -9.835]], "lowest_form": ["Hf 0.00 0.00 0.00", "O 1.04 0.92 -1.50", "O -1.07 -0.92 -1.50", "O -1.45 1.33 0.60", "O 1.50 -1.30 0.67", "O 1.14 1.37 1.17", "O -1.16 -1.36 1.17", "Sc 2.46 0.02 2.16", "Sc 2.47 2.13 -0.35", "Sc -2.51 -2.13 -0.37", "Sc -0.36 2.52 2.14", "Sc 0.51 -2.61 1.99", "Sc -2.80 0.32 1.83", "O 0.93 -0.98 3.37", "O -1.13 0.95 3.37", "Sc -1.30 -1.13 3.33", "Sc 2.46 0.00 -2.83", "Sc 0.32 2.48 -2.82", "Sc -2.49 0.02 -2.83", "Sc -0.36 -2.47 -2.83", "Sc 2.51 -2.85 -0.42", "Sc -2.50 2.87 -0.39", "O 3.39 -1.29 -1.43", "O -3.41 1.31 -1.42", "O 3.82 0.93 0.84", "O -3.95 -0.99 0.77", "O 1.49 3.62 -1.41", "O 1.16 -1.39 -3.74", "O -1.53 -3.61 -1.42", "O -1.19 1.40 -3.74", "O 1.16 -3.53 -1.89", "O -1.19 3.55 -1.88", "O -1.09 3.99 0.82", "O 1.13 -4.06 0.76", "O 3.72 1.39 -1.85", "O -3.75 -1.38 -1.88"], "highest_saddle": ["Hf 0.00 0.00 0.00", "O 0.79 -0.51 -1.66", "O 0.82 1.72 0.37", "O -1.65 -0.94 0.70", "O 0.57 -2.51 0.56", "O -1.93 1.80 0.86", "Sc -2.61 0.66 -0.72", "O 1.00 -0.52 2.78", "Sc 2.19 -1.98 -0.77", "Sc -0.52 -1.94 2.29", "Sc 2.16 1.00 1.91", "O 2.94 -0.55 0.70", "O -2.09 -0.68 -2.17", "O -1.70 2.19 -2.04", "Sc -0.50 -1.87 -2.85", "Sc -0.45 3.12 1.49", "Sc -2.95 0.27 2.02", "Sc -2.95 -2.07 -0.70", "O 0.66 2.16 2.98", "Sc 2.05 3.13 -0.66", "Sc 2.04 0.29 -3.19", "O -1.63 -0.50 3.40", "O 1.06 -3.14 -2.08", "O 2.93 1.80 -2.04", "O -1.63 -3.30 -1.66", "O 3.44 -0.88 -1.99", "O 3.44 2.15 0.65", "O -4.17 -0.39 0.25", "Sc 4.12 0.64 -0.67", "Sc -0.10 0.65 4.27", "Sc -0.10 -4.30 -0.69", "O 0.61 -0.89 -4.30", "Sc -2.87 3.33 -0.72", "O 0.60 4.01 -1.93"]}, "warnings_in_any_run_including_those_set_aside": {"cutoff_below_recommended": "The cutoff of 420 eV is below the recommended 500 eV.", "changed_orbitals": "An atom's p, d or f electrons moved to other orbitals or atoms between two SCF runs.", "lost_moment": "An atom or the cell lost its initial magnetic moment.", "changed_spin": "The magnetic moment of an atom or the cell changed by 0.1 Bohr magnetons between two SCF runs.", "neb_electronic_states": "The barrier may be based on energies from two different electronic states.", "neb_end_point": "The last end point is at least 0.929 eV higher than another geometry on the same side of the energy maximum, so the barrier from this end point is underestimated."}, "run_times": ["a first look at one charge, with several r²SCAN relaxations side by side, in our DFT code (81 atoms): 319 s on 16 vCPUs (AMD EPYC).", "a stretch of the search, which is many r²SCAN relaxations and elastic bands, in our DFT code, 11 runs (81 to 321 atoms): 75 to 7,392 s each on 16 vCPUs (AMD EPYC).", "a stretch of the search, which is many r²SCAN relaxations and elastic bands, in our DFT code, 4 runs (81 to 321 atoms): 4,974 to 6,577 s each on 32 vCPUs (AMD EPYC).", "r²SCAN single point, in our DFT code, 6 runs (81 atoms): 10 to 23 s each on 16 vCPUs (AMD EPYC).", "r²SCAN single point, at the higher cutoff and on the finer mesh, in our DFT code, 7 runs (321 atoms): 153 to 336 s each on 16 vCPUs (AMD EPYC).", "relaxations in r²SCAN and then in HSE06, in our DFT code, 3 runs (81 atoms): 91 to 301 s each on 16 vCPUs (AMD EPYC).", "elastic bands in r²SCAN and then in HSE06, with their ends' relaxations, in our DFT code, 4 runs (81 atoms): 886 to 3,343 s each on 16 vCPUs (AMD EPYC).", "HSE06 single point, in our DFT code, 2 runs (81 atoms): 69 to 117 s each on 16 vCPUs (AMD EPYC).", "r²SCAN single points that test a closed shell against spin-polarised states, in our DFT code (321 atoms): 739 s on 16 vCPUs (AMD EPYC).", "r²SCAN and HSE06 single points that test a closed shell against spin-polarised states, in our DFT code, 2 runs (81 atoms): 502 to 555 s each on 16 vCPUs (AMD EPYC)."]}